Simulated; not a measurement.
{"formula": "Ba3Sr2CaO6", "space_group": "C2/m", "property": "orbital make-up of the electronic states", "method": {"name": "r²SCAN, with Löwdin's projections of the states", "program": "our DFT code", "known_error": "In our tests on 61 crystals, our DFT code and VASP agreed within 0.05 eV on a centre and 1 point on a share nine times in ten, but another choice of orbitals often changes a share by 10 to 60% of itself, and typically moves a centre by 0.1 eV, or by 0.3 for an early metal's d and 0.7 for a metal's p."}, "notes": ["Our DFT code projects the states on free atoms' orbitals, made orthogonal by Löwdin's method, and our own script averages over energy, so counts and shares are approximate.", "A shell's centre is the mean energy of the middle 80% of its filled states, over all its element's atoms, and its marks are the means around their 10% and 90% points. Its count includes its share of the bonds, so a formally empty shell has one too.", "What a shell has below the lowest energy that is counted, as in the 2s bands of N, O and F, is left out, so its count can be short.", "Energies are from the valence-band top, and states are counted down to −12 eV, or −17 for Ba 5p. A shell may have gaps between its marks, so its centre is a mean and needn't be a level. Weight in a distant band can pull a mark far out, and the centre too.", "The shares of the highest filled and the lowest empty state are means over any states that are degenerate with them. Those within 0.3 eV can differ, since a flatter band nearby can outweigh that state.", "The rest of the states lies in shells that aren't named, such as most elements' outer s, or in no orbital, as between the atoms. Most metals' empty p shells aren't projected on, so their neighbours' counts and shares take in part of that weight.", "The empty d shells of Ba, Sr and Ca are projected on for the shares, and not for the counts.", "The d shells of Ba, Sr and Ca are wide enough to take in part of the neighbours' states, so their weight in the filled states can be too high.", "These states are calculated without spin–orbit coupling, which would split Ba 5p.", "The remaining notes are on the crystal's structure and ground state.", "The gap in r²SCAN is typically 20 to 30% too narrow, by our tests."], "values": {"filled_shells": {"Ba 5p": {"electrons_per_atom": 5.9, "centre_eV": -10.75, "lower_mark_eV": -11.4, "upper_mark_eV": -10.0}, "O 2p": {"electrons_per_atom": 5.4, "centre_eV": -0.74, "lower_mark_eV": -1.5, "upper_mark_eV": -0.2}}, "shares_within_0.3_eV_of_the_valence_band_top_percent": {"O 2p": 88, "Ba 5d": 3, "Sr 4d": 2, "Ca 3d": 1, "the rest": 6}, "shares_within_0.3_eV_of_the_conduction_band_bottom_percent": {"Ba 5d": 66, "Sr 4d": 22, "Ca 3d": 7, "O 2p": 3, "the rest": 1}, "shares_of_the_highest_filled_state_percent": {"O 2p": 93, "Ba 5d": 1, "the rest": 6}, "shares_of_the_lowest_empty_state_percent": {"Ba 5d": 66, "Sr 4d": 23, "Ca 3d": 8, "O 2p": 2, "the rest": 1}}, "structure": {"cell": {"a": 6.465, "b": 11.194, "c": 6.517, "beta": 109.3}, "sites": [["Ba", "2a", 0, 0, 0], ["Ba", "4g", 0, 0.3344, 0], ["Sr", "4h", 0, 0.167, 0.5], ["Ca", "2d", 0, 0.5, 0.5], ["O", "4i", 0.2537, 0, 0.7302], ["O", "8j", 0.2376, 0.3387, 0.7288]], "relaxed_in": "r²SCAN", "starting_structure": "a calculated one from the Alexandria database"}, "ground_state": {"method": "r²SCAN", "program": "our DFT code", "energy_above_hull_meV_per_atom": 54, "magnetic_order": "none"}, "notes_on_the_results": {"notes": ["The highest energy at which Ba 5p holds most of the states is −10.23 eV, and the next band begins 8.25 eV above that."]}, "run_times": {"this_property": ["Our DFT code, r²SCAN single point with density of states, 2 runs (12 atoms, 100 k-points, 1,089-point k-mesh for the density of states): 36 to 38 s each on 16 vCPUs (AMD EPYC).", "Of these, the runs added for the analysis of the shells (methods run: r²SCAN) used 10 vCPU-minutes.", "Of these, the runs added for the analysis of the band edges (methods run: r²SCAN) used 9.6 vCPU-minutes.", "A calculation may also rest on runs that weren't added for it."]}}